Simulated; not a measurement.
{"series": "Ions by the loss of OH from MoFₙ(OH), in the gas", "what_changes": "the number of F ligands, n", "about": "These values are gathered from the members' own records, and the series may have further members that aren't given here. A pair of members is compared in the methods that have both. The methods disagree on it if two put it in opposite orders, each by more than any stated margin, and it's otherwise too close to tell if one is within that margin. Signs are counted likewise. A percentage is null where the mean size is within the margin. Agreement between methods doesn't show that they're right.", "quantities": [{"quantity": "the threshold at 0 K of dissociative attachment, with the electron on what is lost, in eV", "methods_and_checks": ["A threshold is the least energy that an electron has to bring for the parts at rest, with no barrier or resonance calculated, and a negative one means that the step gives out energy. Single points in PySCF, in a triple-zeta basis with diffuse functions (quadruple zeta for CCSD(T)), on ωB97X-D3(BJ) structures, with a shared spin–orbit shift and, unless the value is vertical, zero-point energy. A member may never have been made. Each ion has the lowest form that any start reached. Other isomers weren't searched for, and may lie lower. Thresholds of attachment aren't checked against measurements."], "members": [{"member": "e⁻ + Mo(OH) → Mo + OH⁻", "ωB97M-V": 1.91, "PBE0-D3(BJ)": 1.89, "r²SCAN-D4": 1.93, "B2GP-PLYP-D3(BJ)": 1.91, "CCSD(T)": 1.8}, {"member": "e⁻ + MoF(OH) → MoF + OH⁻", "ωB97M-V": 2.46, "PBE0-D3(BJ)": 2.49, "r²SCAN-D4": 2.5, "B2GP-PLYP-D3(BJ)": 2.5, "CCSD(T)": 2.45}, {"member": "e⁻ + MoF2(OH) → MoF2 + OH⁻", "ωB97M-V": 2.72, "PBE0-D3(BJ)": 2.77, "r²SCAN-D4": 2.79, "B2GP-PLYP-D3(BJ)": 2.72, "CCSD(T)": 2.67}, {"member": "e⁻ + MoF4(OH) → MoF4 + OH⁻", "ωB97M-V": 1.56, "PBE0-D3(BJ)": 1.69, "r²SCAN-D4": 1.98, "B2GP-PLYP-D3(BJ)": 1.66, "CCSD(T)": 1.63}, {"member": "e⁻ + MoF5(OH) → MoF5 + OH⁻", "ωB97M-V": 0.94, "PBE0-D3(BJ)": 1.15, "r²SCAN-D4": 1.55, "B2GP-PLYP-D3(BJ)": 1.2, "CCSD(T)": 1.09}], "agreement": {"margin": 0.05, "all methods": {"on_each_member's_sign": {"agree": 5, "disagree": 0}, "on_each_pair's_order": {"agree": 9, "disagree": 0, "too_close_to_tell": 1}}, "PBE0-D3(BJ) against ωB97M-V": {"on_each_member's_sign": {"agree": 5, "disagree": 0}, "on_each_pair's_order": {"agree": 10, "disagree": 0}, "mean_difference": 0.08, "mean_absolute_difference_as_percent_of_the_mean_size": 4.6, "mean_absolute_difference_in_changes_between_members_as_percent_of_their_mean_size": 12.6}, "r²SCAN-D4 against ωB97M-V": {"on_each_member's_sign": {"agree": 5, "disagree": 0}, "on_each_pair's_order": {"agree": 9, "disagree": 0, "too_close_to_tell": 1}, "mean_difference": 0.232, "mean_absolute_difference_as_percent_of_the_mean_size": 12.1, "mean_absolute_difference_in_changes_between_members_as_percent_of_their_mean_size": 35.0}, "B2GP-PLYP-D3(BJ) against ωB97M-V": {"on_each_member's_sign": {"agree": 5, "disagree": 0}, "on_each_pair's_order": {"agree": 10, "disagree": 0}, "mean_difference": 0.08, "mean_absolute_difference_as_percent_of_the_mean_size": 4.2, "mean_absolute_difference_in_changes_between_members_as_percent_of_their_mean_size": 13.9}, "CCSD(T) against ωB97M-V": {"on_each_member's_sign": {"agree": 5, "disagree": 0}, "on_each_pair's_order": {"agree": 10, "disagree": 0}, "mean_difference": 0.01, "mean_absolute_difference_as_percent_of_the_mean_size": 4.1, "mean_absolute_difference_in_changes_between_members_as_percent_of_their_mean_size": 14.3}}}, {"quantity": "the threshold at 0 K of dissociative ionisation, in eV", "methods_and_checks": ["A threshold is the least energy that an electron has to bring for the parts at rest, with no barrier or resonance calculated, and a negative one means that the step gives out energy. Single points in PySCF, in a triple-zeta basis with diffuse functions (quadruple zeta for CCSD(T)), on ωB97X-D3(BJ) structures, with a shared spin–orbit shift and, unless the value is vertical, zero-point energy. A member may never have been made. Each ion has the lowest form that any start reached. Other isomers weren't searched for, and may lie lower. The check that follows covers only the members that are marked as within it. On 16 measured thresholds of dissociative ionisation (of halomethanes, three hydrides and three carbonyls), ωB97M-V is off by a mean of 0.25 eV (2.1%), which passes the limit of 3% that was set beforehand, as do its trends."], "members": [{"member": "e⁻ + Mo(OH) → Mo⁺ + OH + 2 e⁻", "ωB97M-V": 10.53, "PBE0-D3(BJ)": 10.67, "r²SCAN-D4": 11.01, "B2GP-PLYP-D3(BJ)": 10.62, "CCSD(T)": 10.66}, {"member": "e⁻ + MoF(OH) → MoF⁺ + OH + 2 e⁻", "ωB97M-V": 12.03, "PBE0-D3(BJ)": 12.12, "r²SCAN-D4": 12.37, "B2GP-PLYP-D3(BJ)": 12.14, "CCSD(T)": 12.24}, {"member": "e⁻ + MoF2(OH) → MoF2⁺ + OH + 2 e⁻", "ωB97M-V": 13.09, "PBE0-D3(BJ)": 13.12, "r²SCAN-D4": 13.29, "B2GP-PLYP-D3(BJ)": 13.21, "CCSD(T)": 13.29}, {"member": "e⁻ + MoF4(OH) → MoF4⁺ + OH + 2 e⁻", "ωB97M-V": 12.83, "PBE0-D3(BJ)": 12.75, "r²SCAN-D4": 12.79, "B2GP-PLYP-D3(BJ)": 12.86, "CCSD(T)": 12.94}, {"member": "e⁻ + MoF5(OH) → MoF5⁺ + OH + 2 e⁻", "ωB97M-V": 12.88, "PBE0-D3(BJ)": 12.8, "r²SCAN-D4": 12.84, "B2GP-PLYP-D3(BJ)": 12.91, "CCSD(T)": 12.97}], "agreement": {"margin": 0.05, "all methods": {"on_each_member's_sign": {"agree": 5, "disagree": 0}, "on_each_pair's_order": {"agree": 9, "disagree": 0, "too_close_to_tell": 1}}, "PBE0-D3(BJ) against ωB97M-V": {"on_each_member's_sign": {"agree": 5, "disagree": 0}, "on_each_pair's_order": {"agree": 9, "disagree": 0, "too_close_to_tell": 1}, "mean_difference": 0.02, "mean_absolute_difference_as_percent_of_the_mean_size": 0.7, "mean_absolute_difference_in_changes_between_members_as_percent_of_their_mean_size": 10.2}, "r²SCAN-D4 against ωB97M-V": {"on_each_member's_sign": {"agree": 5, "disagree": 0}, "on_each_pair's_order": {"agree": 9, "disagree": 0, "too_close_to_tell": 1}, "mean_difference": 0.188, "mean_absolute_difference_as_percent_of_the_mean_size": 1.8, "mean_absolute_difference_in_changes_between_members_as_percent_of_their_mean_size": 23.8}, "B2GP-PLYP-D3(BJ) against ωB97M-V": {"on_each_member's_sign": {"agree": 5, "disagree": 0}, "on_each_pair's_order": {"agree": 9, "disagree": 0, "too_close_to_tell": 1}, "mean_difference": 0.076, "mean_absolute_difference_as_percent_of_the_mean_size": 0.6, "mean_absolute_difference_in_changes_between_members_as_percent_of_their_mean_size": 4.4}, "CCSD(T) against ωB97M-V": {"on_each_member's_sign": {"agree": 5, "disagree": 0}, "on_each_pair's_order": {"agree": 9, "disagree": 0, "too_close_to_tell": 1}, "mean_difference": 0.148, "mean_absolute_difference_as_percent_of_the_mean_size": 1.2, "mean_absolute_difference_in_changes_between_members_as_percent_of_their_mean_size": 5.5}}}, {"quantity": "the threshold at 0 K of dissociative attachment, with the electron on what remains, in eV", "methods_and_checks": ["A threshold is the least energy that an electron has to bring for the parts at rest, with no barrier or resonance calculated, and a negative one means that the step gives out energy. Single points in PySCF, in a triple-zeta basis with diffuse functions (quadruple zeta for CCSD(T)), on ωB97X-D3(BJ) structures, with a shared spin–orbit shift and, unless the value is vertical, zero-point energy. A member may never have been made. Each ion has the lowest form that any start reached. Other isomers weren't searched for, and may lie lower. Thresholds of attachment aren't checked against measurements."], "members": [{"member": "e⁻ + Mo(OH) → Mo⁻ + OH", "ωB97M-V": 3.0, "PBE0-D3(BJ)": 3.12, "r²SCAN-D4": 3.21, "B2GP-PLYP-D3(BJ)": 3.08, "CCSD(T)": 2.88}, {"member": "e⁻ + MoF(OH) → MoF⁻ + OH", "note": "The methods disagree on the spin of MoF⁻: the septet is lower in r²SCAN-D4, by up to 0.07 eV. The relaxed MoF⁻ is taken as the quintet in every method.", "ωB97M-V": 3.29, "PBE0-D3(BJ)": 3.42, "r²SCAN-D4": 3.5, "B2GP-PLYP-D3(BJ)": 3.45, "CCSD(T)": 3.29}, {"member": "e⁻ + MoF2(OH) → MoF2⁻ + OH", "note": "The quartet of MoF2⁻ lies too close to its sextet to be sure of its spin.", "ωB97M-V": 3.14, "PBE0-D3(BJ)": 2.96, "r²SCAN-D4": 3.06, "B2GP-PLYP-D3(BJ)": 3.09, "CCSD(T)": 3.02}, {"member": "e⁻ + MoF4(OH) → MoF4⁻ + OH", "note": "CCSD(T) is unsure, since its triples move it by 0.65 eV for this value.", "ωB97M-V": 0.82, "PBE0-D3(BJ)": 0.95, "r²SCAN-D4": 1.37, "B2GP-PLYP-D3(BJ)": 1.0, "CCSD(T)": 0.87}, {"member": "e⁻ + MoF5(OH) → MoF5⁻ + OH", "note": "CCSD(T) is unsure, since its triples move it by 1.02 eV for this value.", "ωB97M-V": -0.7, "PBE0-D3(BJ)": -0.44, "r²SCAN-D4": 0.29, "B2GP-PLYP-D3(BJ)": -0.31, "CCSD(T)": -0.5}], "agreement": {"margin": 0.05, "all methods": {"on_each_member's_sign": {"agree": 4, "disagree": 1}, "on_each_pair's_order": {"agree": 9, "disagree": 1}}, "PBE0-D3(BJ) against ωB97M-V": {"on_each_member's_sign": {"agree": 5, "disagree": 0}, "on_each_pair's_order": {"agree": 9, "disagree": 1}, "mean_difference": 0.092, "mean_absolute_difference_as_percent_of_the_mean_size": 7.5, "mean_absolute_difference_in_changes_between_members_as_percent_of_their_mean_size": 8.6}, "r²SCAN-D4 against ωB97M-V": {"on_each_member's_sign": {"agree": 4, "disagree": 1}, "on_each_pair's_order": {"agree": 9, "disagree": 1}, "mean_difference": 0.376, "mean_absolute_difference_as_percent_of_the_mean_size": 18.6, "mean_absolute_difference_in_changes_between_members_as_percent_of_their_mean_size": 24.1}, "B2GP-PLYP-D3(BJ) against ωB97M-V": {"on_each_member's_sign": {"agree": 5, "disagree": 0}, "on_each_pair's_order": {"agree": 9, "disagree": 0, "too_close_to_tell": 1}, "mean_difference": 0.152, "mean_absolute_difference_as_percent_of_the_mean_size": 7.9, "mean_absolute_difference_in_changes_between_members_as_percent_of_their_mean_size": 9.5}, "CCSD(T) against ωB97M-V": {"on_each_member's_sign": {"agree": 5, "disagree": 0}, "on_each_pair's_order": {"agree": 10, "disagree": 0}, "mean_difference": 0.002, "mean_absolute_difference_as_percent_of_the_mean_size": 4.5, "mean_absolute_difference_in_changes_between_members_as_percent_of_their_mean_size": 7.9}}}]}